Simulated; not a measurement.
{"formula": "UNi4In", "space_group": "F-43m", "property": "a calculation that gave no result", "of": {"calculation": "the spins' linear response", "settings": {"transition": "Néel", "functional": "r2SCAN"}}, "method": {"name": "the spins' linear response, for the crystal as relaxed in r²SCAN", "program": "dft"}, "notes": ["The remaining notes are on the crystal's structure and ground state.", "A partly filled 5f shell has several states in r²SCAN, and a calculation can end in one that is up to 0.1 eV per atom above the lowest, with another gap and another ranking of the magnetic orders. In our tests, r²SCAN's volumes for metals with moments on uranium ran from 4% too small to 7% too large.", "DFT can miss strong correlation in the 5f bands of uranium, so the real states at the Fermi level may be quite different.", "r²SCAN can give a metal moments that are too large, or that the real one lacks, and can choose the wrong order."], "caution": "The crystal's structure or ground state is in some doubt; see the notes after the results.", "structure": {"cell": {"a": 7.005}, "sites": [["U", "4a", 0, 0, 0], ["Ni", "16e", 0.6238, 0.6238, 0.6238], ["In", "4c", 0.25, 0.25, 0.25]], "relaxed_in": "r²SCAN", "starting_structure": "a calculated one from the Materials Project"}, "ground_state": {"method": "r²SCAN", "program": "dft", "energy_above_hull_meV_per_atom": 1, "magnetic_order": "antiferromagnetic", "kind_of_order_is_decided_in_this_method": false}, "notes_on_the_results": {"notes": ["The calculation in r²SCAN gave no ordering temperature. The response couldn't be completed, as happens where a moment dies on the finer mesh or the state is unstable, so there are no values.", "The remaining notes are on the crystal's structure and ground state.", "The ground state's moments on uranium are the spins alone, without the orbital moments that spin–orbit coupling brings. The real moments on uranium, and their order, may be quite different, and in many such metals they vanish.", "The magnetic order is undecided, since the lowest states are too close to rank with confidence.", "In its magnetic order, a distortion strains the crystal by up to 0.4%, which is averaged out in the structure that is given."]}, "run_times": {"this_calculation": ["r²SCAN single point (12 atoms, 96 k-points, spin-polarised, light settings): 47 s on 4 vCPUs (AMD EPYC).", "r²SCAN single point with exchange couplings, stopped by an error (12 atoms, 500 k-points, spin-polarised): 7.0 min on 16 vCPUs (AMD EPYC).", "Together these used 1.9 vCPU-hours."]}}